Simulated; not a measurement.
{"material": "amorphous Hf₀.₅Si₀.₅O₁.₂₂N₀.₅₂ on GaN", "family": "amorphous insulators on GaN and silicon carbide", "design": {"channel": "GaN", "host": "Hf", "guest": "Si", "share": 0.5, "nitrogen": 0.3}, "what": "one cell of amorphous Hf₀.₅Si₀.₅O₁.₂₂N₀.₅₂", "formula": "Hf21N22O51Si21", "method": "Quenched from the melt with the learned potential PET-MAD, which also gave the vibrations, and relaxed with its cell in r²SCAN (our DFT code). The gap with vibrations is from one snapshot, so its difference from the gap at rest is noisy. A gap is at Γ. It passes over one filled level for every 20 anions, and up to as many empty ones that are spread over fewer than ten atoms. The optical permittivity is from r²SCAN in VASP.", "check_against_measurements": {"summary": "Barriers for holes were compared with 18 photoemission values from three groups, mostly of simple oxides on GaN. A change of insulator within one group's values was 0.63 eV off, against 1.03 eV for predicting no change, but among the metal oxides alone it was hardly better than predicting no change. Barriers for electrons failed the same check (1.6 eV off, no better than no change), and oxynitrides, the interface's own dipole and the other properties are unchecked.", "properties": {"barrier for holes": {"bar": "missed, with an error in a change of 0.63 eV, where 0.5 was allowed and predicting no change gives 1.03", "least_change_taken_as_resolved": "0.65 eV"}}, "failed": {"barrier for electrons": "an error in a change of 1.63 eV, against a bar of 0.50 and 1.60 for predicting no change"}}, "known_limit": "Against 12 measured cases on GaN and SiC, ten of this method's conduction edges were within about 0.8 eV, as often high as low. MgO's was about 3 eV too low, and that of an oxide of Al and Ti 1.5 eV too high. So a change in the barrier for electrons between insulators was no better than predicting none.", "caveats": ["By our own rule, a cell is partly crystallised if its cations' strongest Bragg peak is over half a perfect crystal's. Glassy ones have 0.15 to 0.4 of it, and some lie between.", "The hybrid's gaps of these glasses can miss those of real films by about 2 eV either way. Silica's is 9.9 eV against a measured 8.9 (Afanas'ev and Stesmans, 2000), and MgO's barriers on GaN are 2.3 eV for holes and 0.1 for electrons, against a measured 1.2 and 2.8 (Supardan and colleagues, 2019)."], "quench_ps": 13.8, "partly_crystallised": false, "density_g_cm3": 5.886, "optical_permittivity_zz": 3.688, "gap_ev": {"r2scan": 4.14, "hse06": 5.034, "dielectric_dependent_pbe0": 5.97, "dielectric_dependent_pbe0_with_vibrations": 6.046}, "cations": {"Hf": {"anions_around": 5.81, "median_bond_angstrom": 2.121}, "Si": {"anions_around": 4.0, "median_bond_angstrom": 1.669}}, "largest_force_left_ev_angstrom": 0.03, "structure_from_learned_potential": {"lattice_angstrom": [[11.532, 0.0, 0.0], [0.0, 11.532, 0.0], [0.0, 0.0, 11.532]], "sites_fractional": [["Si", 0.4582, 0.339, 0.4161], ["Hf", 0.8783, 0.6838, 0.7949], ["Hf", 0.9782, 0.891, 0.2953], ["Hf", 0.6437, 0.1986, 0.225], ["Si", 0.8571, 0.1175, 0.4069], ["O", 0.265, 0.5784, 0.2964], ["O", 0.8475, 0.5448, 0.4596], ["N", 0.8669, 0.0691, 0.8069], ["Si", 0.7824, 0.3859, 0.0392], ["O", 0.6258, 0.9791, 0.6433], ["O", 0.9932, 0.8482, 0.8466], ["N", 0.3672, 0.8086, 0.5325], ["Hf", 0.0971, 0.1162, 0.1213], ["O", 0.4521, 0.1856, 0.6495], ["O", 0.6702, 0.103, 0.077], ["O", 0.2469, 0.1059, 0.0431], ["O", 0.7974, 0.6318, 0.2063], ["O", 0.4673, 0.7966, 0.1587], ["O", 0.039, 0.268, 0.0705], ["Hf", 0.3363, 0.7514, 0.8542], ["O", 0.0586, 0.3635, 0.8341], ["Si", 0.4977, 0.7727, 0.476], ["Hf", 0.0631, 0.4281, 0.1518], ["Hf", 0.2077, 0.7268, 0.5412], ["O", 0.6972, 0.8816, 0.8727], ["O", 0.9105, 0.8419, 0.4434], ["Si", 0.2891, 0.5212, 0.9726], ["N", 0.6627, 0.4309, 0.9575], ["O", 0.2741, 0.9134, 0.1504], ["Hf", 0.7864, 0.4985, 0.305], ["O", 0.9435, 0.8268, 0.1439], ["Si", 0.9421, 0.8458, 0.5799], ["Si", 0.9099, 0.0763, 0.6618], ["O", 0.1707, 0.1625, 0.5651], ["O", 0.5208, 0.2981, 0.2978], ["N", 0.0589, 0.6069, 0.1916], ["N", 0.2515, 0.561, 0.5843], ["Si", 0.5071, 0.5645, 0.3171], ["N", 0.563, 0.6875, 0.9729], ["Si", 0.2331, 0.9266, 0.2858], ["O", 0.2966, 0.0024, 0.6619], ["Si", 0.0608, 0.5095, 0.8338], ["N", 0.9899, 0.0516, 0.0077], ["Hf", 0.5321, 0.4041, 0.0851], ["Si", 0.5458, 0.1188, 0.01], ["N", 0.0111, 0.966, 0.6356], ["O", 0.55, 0.8888, 0.4154], ["O", 0.5434, 0.0093, 0.2388], ["N", 0.707, 0.6462, 0.7783], ["Si", 0.3127, 0.9817, 0.0317], ["Hf", 0.1337, 0.9537, 0.7682], ["O", 0.6656, 0.8659, 0.0904], ["O", 0.4146, 0.4486, 0.9628], ["N", 0.3258, 0.2916, 0.4514], ["O", 0.1134, 0.0125, 0.2695], ["O", 0.1027, 0.6075, 0.4215], ["Hf", 0.8771, 0.942, 0.9276], ["Si", 0.6756, 0.7826, 0.9738], ["O", 0.3417, 0.382, 0.693], ["O", 0.1219, 0.1319, 0.8018], ["N", 0.1608, 0.8033, 0.3341], ["O", 0.6287, 0.5137, 0.36], ["O", 0.5099, 0.1072, 0.4433], ["N", 0.2143, 0.5372, 0.8353], ["N", 0.4953, 0.5574, 0.1716], ["Si", 0.4698, 0.324, 0.6588], ["O", 0.4758, 0.6877, 0.3687], ["O", 0.9343, 0.394, 0.2993], ["Hf", 0.6364, 0.821, 0.7065], ["Si", 0.1497, 0.6581, 0.2924], ["Hf", 0.3301, 0.126, 0.5225], ["N", 0.3318, 0.6576, 0.0125], ["O", 0.7075, 0.2363, 0.6726], ["N", 0.4606, 0.8367, 0.7631], ["O", 0.5372, 0.3508, 0.5345], ["O", 0.5907, 0.7289, 0.5681], ["O", 0.9989, 0.5991, 0.93], ["Hf", 0.6496, 0.1209, 0.5622], ["Si", 0.0239, 0.3284, 0.3877], ["Hf", 0.5799, 0.5546, 0.8431], ["Si", 0.3576, 0.8735, 0.6637], ["O", 0.8261, 0.2864, 0.9413], ["N", 0.9709, 0.547, 0.7217], ["O", 0.202, 0.4504, 0.0555], ["O", 0.8141, 0.7386, 0.9692], ["O", 0.5544, 0.3831, 0.7581], ["N", 0.7132, 0.3504, 0.166], ["N", 0.3298, 0.0002, 0.3694], ["O", 0.7304, 0.1798, 0.378], ["O", 0.4208, 0.4747, 0.3883], ["O", 0.834, 0.8053, 0.6647], ["N", 0.8244, 0.071, 0.5413], ["Hf", 0.9877, 0.5524, 0.5464], ["Hf", 0.9238, 0.6602, 0.0949], ["Hf", 0.1087, 0.2774, 0.6641], ["Si", 0.4758, 0.9945, 0.3645], ["N", 0.0703, 0.3886, 0.5151], ["O", 0.418, 0.5949, 0.764], ["O", 0.9723, 0.2, 0.4017], ["O", 0.4982, 0.2295, 0.0882], ["N", 0.463, 0.9956, 0.0284], ["N", 0.2291, 0.7985, 0.7147], ["O", 0.9549, 0.2145, 0.672], ["Hf", 0.6796, 0.2742, 0.8306], ["Hf", 0.2406, 0.4582, 0.4277], ["O", 0.2618, 0.9096, 0.92], ["O", 0.896, 0.4639, 0.0745], ["Hf", 0.9802, 0.1938, 0.8922], ["Si", 0.5387, 0.914, 0.1296], ["Si", 0.3057, 0.5207, 0.7149], ["Si", 0.4608, 0.6735, 0.0849], ["O", 0.5681, 0.1591, 0.879], ["O", 0.1377, 0.3502, 0.2992], ["O", 0.8783, 0.0312, 0.2978], ["O", 0.0319, 0.7342, 0.5902]]}, "structure_after_r2scan": {"lattice_angstrom": [[11.39, -0.137, -0.007], [-0.137, 11.66, -0.315], [-0.007, -0.315, 11.614]], "sites_fractional": [["Si", 0.4539, 0.338, 0.4218], ["Hf", 0.8832, 0.6861, 0.7957], ["Hf", 0.9827, 0.8773, 0.3062], ["Hf", 0.6465, 0.2051, 0.2232], ["Si", 0.8698, 0.1149, 0.3926], ["O", 0.2659, 0.5763, 0.2949], ["O", 0.8443, 0.5478, 0.4538], ["N", 0.8691, 0.0668, 0.7971], ["Si", 0.7807, 0.385, 0.0342], ["O", 0.6497, 0.974, 0.6413], ["O", 0.9965, 0.8503, 0.8449], ["N", 0.3727, 0.8074, 0.5331], ["Hf", 0.0608, 0.1121, 0.1449], ["O", 0.4395, 0.196, 0.6533], ["O", 0.6584, 0.1077, 0.0745], ["O", 0.2164, 0.0853, 0.0751], ["O", 0.7902, 0.6276, 0.1957], ["O", 0.4763, 0.8005, 0.162], ["O", 0.0429, 0.2628, 0.0709], ["Hf", 0.3415, 0.7567, 0.855], ["O", 0.0638, 0.3721, 0.8329], ["Si", 0.5016, 0.7732, 0.4707], ["Hf", 0.0649, 0.4278, 0.143], ["Hf", 0.212, 0.7237, 0.5411], ["O", 0.6945, 0.8805, 0.8738], ["O", 0.9036, 0.837, 0.4502], ["Si", 0.2894, 0.5299, 0.9666], ["N", 0.6648, 0.4334, 0.9522], ["O", 0.2764, 0.8959, 0.159], ["Hf", 0.7839, 0.5011, 0.2948], ["O", 0.9545, 0.8174, 0.1527], ["Si", 0.9445, 0.8427, 0.5834], ["Si", 0.9262, 0.0789, 0.6591], ["O", 0.1731, 0.1711, 0.5911], ["O", 0.5288, 0.2778, 0.321], ["N", 0.0538, 0.6036, 0.1943], ["N", 0.2507, 0.5587, 0.582], ["Si", 0.5038, 0.5601, 0.3092], ["N", 0.5675, 0.6894, 0.9731], ["Si", 0.2339, 0.9198, 0.2922], ["O", 0.3015, 0.9995, 0.6623], ["Si", 0.0614, 0.5151, 0.8321], ["N", 0.958, 0.0586, 0.0187], ["Hf", 0.5286, 0.4073, 0.0711], ["Si", 0.5311, 0.1234, 0.0133], ["N", 0.0191, 0.9639, 0.6349], ["O", 0.5533, 0.8855, 0.4082], ["O", 0.5461, 0.0158, 0.2464], ["N", 0.7094, 0.6472, 0.7747], ["Si", 0.2976, 0.975, 0.0487], ["Hf", 0.1373, 0.9486, 0.7739], ["O", 0.6664, 0.8796, 0.0881], ["O", 0.4121, 0.454, 0.9539], ["N", 0.3183, 0.2909, 0.4546], ["O", 0.1145, 0.9989, 0.2779], ["O", 0.1041, 0.6003, 0.4214], ["Hf", 0.8693, 0.9481, 0.9129], ["Si", 0.6788, 0.7881, 0.9757], ["O", 0.3284, 0.3876, 0.6977], ["O", 0.1262, 0.1096, 0.8348], ["N", 0.1636, 0.7969, 0.3437], ["O", 0.6258, 0.5126, 0.3523], ["O", 0.5149, 0.0991, 0.4622], ["N", 0.2151, 0.5506, 0.8326], ["N", 0.4956, 0.5591, 0.1639], ["Si", 0.4587, 0.3317, 0.6618], ["O", 0.4718, 0.6807, 0.3677], ["O", 0.9275, 0.3917, 0.2909], ["Hf", 0.6415, 0.8187, 0.7037], ["Si", 0.1496, 0.6533, 0.2947], ["Hf", 0.3259, 0.1269, 0.53], ["N", 0.3358, 0.6641, 0.0108], ["O", 0.703, 0.2322, 0.6709], ["N", 0.4669, 0.8413, 0.7634], ["O", 0.522, 0.3723, 0.5436], ["O", 0.5971, 0.7326, 0.5591], ["O", 0.9969, 0.6032, 0.9284], ["Hf", 0.6692, 0.1084, 0.558], ["Si", 0.0206, 0.3315, 0.3723], ["Hf", 0.5832, 0.5556, 0.8408], ["Si", 0.3628, 0.8739, 0.6658], ["O", 0.8194, 0.281, 0.9379], ["N", 0.9752, 0.5468, 0.7181], ["O", 0.1987, 0.4587, 0.0433], ["O", 0.8177, 0.746, 0.9699], ["O", 0.5496, 0.3826, 0.7622], ["N", 0.709, 0.3576, 0.1606], ["N", 0.3318, 0.9975, 0.3765], ["O", 0.744, 0.1738, 0.3646], ["O", 0.4173, 0.4621, 0.3689], ["O", 0.8382, 0.8034, 0.6705], ["N", 0.8494, 0.086, 0.5313], ["Hf", 0.9831, 0.5539, 0.5425], ["Hf", 0.9233, 0.6589, 0.0928], ["Hf", 0.1115, 0.3075, 0.656], ["Si", 0.4794, 0.9934, 0.3704], ["N", 0.0585, 0.3863, 0.506], ["O", 0.4239, 0.5976, 0.7601], ["O", 0.9872, 0.1956, 0.3608], ["O", 0.4882, 0.2381, 0.0926], ["N", 0.4503, 0.9998, 0.0398], ["N", 0.2362, 0.7952, 0.7147], ["O", 0.9735, 0.2142, 0.6918], ["Hf", 0.6704, 0.2714, 0.8292], ["Hf", 0.2407, 0.4567, 0.42], ["O", 0.2571, 0.9037, 0.9283], ["O", 0.9003, 0.4602, 0.0668], ["Hf", 0.9867, 0.1914, 0.8953], ["Si", 0.5377, 0.9228, 0.132], ["Si", 0.3048, 0.5284, 0.7124], ["Si", 0.4657, 0.6775, 0.0849], ["O", 0.5536, 0.1631, 0.8841], ["O", 0.1376, 0.3592, 0.291], ["O", 0.8878, 0.0173, 0.2901], ["O", 0.0334, 0.7328, 0.5886]]}, "run_times": ["r²SCAN and HSE06 on the channel's crystal in our DFT code (4 atoms): 11 s on 16 vCPUs (Intel Xeon).", "melt, quench and vibrations of the glass with PET-MAD, 6 runs (115 atoms): 854 to 1,051 s each on 4 vCPUs (Intel Xeon).", "r²SCAN relaxation of the glass in our DFT code, 6 runs (115 atoms): 236 to 653 s each on 16 vCPUs (AMD EPYC, Intel Xeon).", "levels of the glass in our DFT code, once with HSE06 and twice with dielectric-dependent PBE0, 6 runs (115 atoms): 371 to 862 s each on 16 vCPUs (AMD EPYC, Intel Xeon).", "melt and quench of the insulator on the channel with PET-MAD, 10 runs (291 atoms): 964 to 4,633 s each on 16 vCPUs (AMD EPYC, Intel Xeon).", "r²SCAN relaxation of the stack in our DFT code, 10 runs (381 atoms): 353 to 936 s each on 16 vCPUs (AMD EPYC, Intel Xeon)."]}